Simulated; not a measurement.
{"formula": "Na2WO4", "space_group": "Fd-3m", "property": "relaxed structure and ground state", "method": {"name": "PBE", "program": "VASP 6.6.1", "in_general": "The crystal is relaxed with density functional theory in VASP, a plane-wave PAW code, using PBE, a GGA functional, with spin. DFT starts from a learned potential's guess (PET-MAD or PET-OMat) where that lies near the starting structure, and from the starting structure too where the guess goes far. A few collinear magnetic orders are tried wherever a moment survives, and the relaxation keeps the starting symmetry unless such an order lowers it. All this is at 0 K, for perfectly ordered crystals, without zero-point energy, spin–orbit coupling, a Hubbard U or long-range dispersion forces. VASP gives the energies, forces and stresses, and our own optimiser moves the atoms and the cell, with the stress corrected for the finite cutoff."}, "values": {"volume_Å3_per_atom": 14.12, "density_g_per_cm3": 4.94, "formation_energy_eV_per_atom": -2.169, "band_gap_eV": 4.94, "least_direct_gap_eV": 4.94, "magnetic_order": "none"}, "structure": {"origin_choice": 2, "cell": {"a": 9.247}, "sites": [["Na", "16c", 0, 0, 0], ["W", "8b", 0.375, 0.375, 0.375], ["O", "32e", 0.2626, 0.2626, 0.2626]], "relaxed_in": "PBE", "starting_structure": "a measured one from the Crystallography Open Database", "before_relaxation": {"space_group": "Fd-3m", "origin_choice": 2, "cell": {"a": 9.13}, "sites": [["Na", "16c", 0, 0, 0], ["W", "8b", 0.375, 0.375, 0.375], ["O", "32e", 0.2622, 0.2622, 0.2622]]}}, "measured": ["Measured at 298 K: a = 9.130 Å (Fortes, Acta Crystallographica E, 2015; COD 2240656). The relaxed volume is 3.9% larger. In the measured cell, the relaxed fractional coordinates put every atom within 0.01 Å of its measured place."], "notes_on_the_results": {"notes": ["Relaxed Na₂WO₄: space group Fd-3m, 14 atoms in the primitive cell, 14.12 Å³ per atom, 4.94 g/cm³", "Neighbours: Na has 6 O at 2.43 Å [NaO₆ octahedron, angles 85 to 95°]. W has 4 O at 1.80 Å [WO₄ tetrahedron]. O has 1 W at 1.80 Å and 3 Na at 2.43 Å. The shortest Na–Na distance is 3.27 Å and Na–W 3.83 Å.", "Formation energy: −2.169 eV per atom, from bcc Na (space group Im-3m), bcc W (space group Im-3m) and O₂ molecules.", "Magnetism: no moments survive from a start with parallel spins.", "Band gap (PBE): 4.94 eV, direct, at Γ."]}, "run_times": {"this_calculation": ["VASP, PBE single point, 2 runs (14 atoms): 13 s (3×3×3 k-mesh, spin-polarised, light settings) and 30 s (5×5×5 k-mesh) on 16 vCPUs (AMD EPYC).", "The learned potential PET-OMat, finite-difference Hessian to precondition DFT's relaxation (14 atoms): 9 s on 4 vCPUs (AMD EPYC).", "VASP, PBE relaxation (14 atoms, 3×3×3 k-mesh, 3 steps): 62 s on 16 vCPUs (AMD EPYC).", "VASP, PBE single point with band energies (14 atoms, 4×4×4 k-mesh, bands at 34 k-points): 51 s on 16 vCPUs (Intel Xeon).", "Together these used 42 vCPU-minutes."]}}